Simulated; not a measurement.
{"series": "Exchange of NMe2 in Al(NMe2)3 with a co-reactant, in the gas", "what_changes": "the co-reactant", "about": "These values are gathered from the members' own records, and the series may have further members that aren't given here. A pair of members is compared in the methods that have both. The methods disagree on it if two put it in opposite orders, each by more than any stated margin, and it's otherwise too close to tell if one is within that margin. Signs are counted likewise. A percentage is null where the mean size is within the margin. Agreement between methods doesn't show that they're right.", "quantities": [{"quantity": "the reaction's enthalpy at 298 K, in kJ/mol", "methods_and_checks": ["Single points, in Gaussian bases, on PBE0-D3(BJ) structures, with shared vibrational and spin–orbit terms. CCSD(T) is in a triple-zeta basis, with MP2's correction to quadruple zeta. A member may never have been made. The check that follows covers only the members that are marked as within it. On 30 measured exchange enthalpies (nearly all the mean, per ligand, of replacing all of a centre's halides, methyls or hydrides with HF or water), ωB97M-V is off by a mean of 5 kJ/mol (11%), and passes the marks that were set beforehand."], "members": [{"member": "HF, which leaves F on the centre and gives H–NMe2", "ωB97M-V": -100.9, "PBE0-D3(BJ)": -97.3, "r²SCAN-D4": -104.0, "ωB97M(2)": -101.1, "CCSD(T)": -101.3}, {"member": "NH3, which leaves NH2 on the centre and gives H–NMe2", "ωB97M-V": -2.2, "PBE0-D3(BJ)": -1.6, "r²SCAN-D4": -1.7, "ωB97M(2)": -1.7, "CCSD(T)": -1.2}, {"member": "H2O, which leaves OH on the centre and gives H–NMe2", "ωB97M-V": -48.1, "PBE0-D3(BJ)": -45.4, "r²SCAN-D4": -49.9, "ωB97M(2)": -48.2, "CCSD(T)": -47.9}, {"member": "H2S, which leaves SH on the centre and gives H–NMe2", "ωB97M-V": -25.7, "PBE0-D3(BJ)": -32.8, "r²SCAN-D4": -28.5, "ωB97M(2)": -27.5, "CCSD(T)": -25.8}], "agreement": {"margin": 4.0, "all methods": {"on_each_member's_sign": {"agree": 3, "disagree": 0, "too_close_to_tell": 1}, "on_each_pair's_order": {"agree": 6, "disagree": 0}}, "PBE0-D3(BJ) against ωB97M-V": {"on_each_member's_sign": {"agree": 3, "disagree": 0, "too_close_to_tell": 1}, "on_each_pair's_order": {"agree": 6, "disagree": 0}, "mean_difference": -0.05, "mean_absolute_difference_as_percent_of_the_mean_size": 7.9, "mean_absolute_difference_in_changes_between_members_as_percent_of_their_mean_size": 10.7}, "r²SCAN-D4 against ωB97M-V": {"on_each_member's_sign": {"agree": 3, "disagree": 0, "too_close_to_tell": 1}, "on_each_pair's_order": {"agree": 6, "disagree": 0}, "mean_difference": -1.8, "mean_absolute_difference_as_percent_of_the_mean_size": 4.6, "mean_absolute_difference_in_changes_between_members_as_percent_of_their_mean_size": 3.7}, "ωB97M(2) against ωB97M-V": {"on_each_member's_sign": {"agree": 3, "disagree": 0, "too_close_to_tell": 1}, "on_each_pair's_order": {"agree": 6, "disagree": 0}, "mean_difference": -0.4, "mean_absolute_difference_as_percent_of_the_mean_size": 1.5, "mean_absolute_difference_in_changes_between_members_as_percent_of_their_mean_size": 2.2}, "CCSD(T) against ωB97M-V": {"on_each_member's_sign": {"agree": 3, "disagree": 0, "too_close_to_tell": 1}, "on_each_pair's_order": {"agree": 6, "disagree": 0}, "mean_difference": 0.175, "mean_absolute_difference_as_percent_of_the_mean_size": 1.0, "mean_absolute_difference_in_changes_between_members_as_percent_of_their_mean_size": 1.4}}}, {"quantity": "the saddle point's enthalpy over the separate reactants at 298 K, in kJ/mol", "methods_and_checks": ["Single points, in Gaussian bases, on PBE0-D3(BJ) structures, with shared vibrational and spin–orbit terms. CCSD(T) is in a triple-zeta basis, with MP2's correction to quadruple zeta. A member may never have been made. The check that follows covers only the members that are marked as within it. A check on 9 measured activation energies (of β-hydride elimination from alkyls of B, Al and Ga, and of the decay of SiH4, Si2H6 and GeH4) missed its marks, as only 5 gave a saddle in PBE0. With ωB97M-V added for such saddles, 9 of the same cases give one, and ωB97M-V is off by a mean of 10 kJ/mol (6.3%), and most on Si2H6, whose saddle lies under its products. Its changes between like molecules are 83% off, and too few are clear for a verdict. Any complex of the two reactants isn't calculated here. Where a Lewis acid meets a base such as NH3 or H2O, the barrier from their complex can be higher by 100 kJ/mol or more."], "members": [{"member": "NH3, which leaves NH2 on the centre and gives H–NMe2", "note": "The saddle lies below the separate reactants, which first bind to each other. In enthalpy the saddle lies below the separate products, so parting those takes more than this barrier.", "ωB97M-V": -24.2, "PBE0-D3(BJ)": -38.0, "r²SCAN-D4": -39.2, "ωB97M(2)": -21.5, "CCSD(T)": -22.4}, {"member": "H2O, which leaves OH on the centre and gives H–NMe2", "note": "The saddle lies below the separate reactants, which first bind to each other. In enthalpy the saddle lies below the separate products, so parting those takes more than this barrier.", "ωB97M-V": -48.6, "PBE0-D3(BJ)": -55.5, "r²SCAN-D4": -59.4, "ωB97M(2)": -45.5, "CCSD(T)": -45.9}, {"member": "H2S, which leaves SH on the centre and gives H–NMe2", "note": "The saddle lies below the separate reactants, which first bind to each other.", "ωB97M-V": -8.1, "PBE0-D3(BJ)": -24.2, "r²SCAN-D4": -25.0, "ωB97M(2)": -6.0, "CCSD(T)": -6.1}], "agreement": {"margin": 4.0, "all methods": {"on_each_member's_sign": {"agree": 3, "disagree": 0}, "on_each_pair's_order": {"agree": 3, "disagree": 0}}, "PBE0-D3(BJ) against ωB97M-V": {"on_each_member's_sign": {"agree": 3, "disagree": 0}, "on_each_pair's_order": {"agree": 3, "disagree": 0}, "mean_difference": -12.3, "mean_absolute_difference_as_percent_of_the_mean_size": 45.5, "mean_absolute_difference_in_changes_between_members_as_percent_of_their_mean_size": 22.7}, "r²SCAN-D4 against ωB97M-V": {"on_each_member's_sign": {"agree": 3, "disagree": 0}, "on_each_pair's_order": {"agree": 3, "disagree": 0}, "mean_difference": -14.2, "mean_absolute_difference_as_percent_of_the_mean_size": 52.8, "mean_absolute_difference_in_changes_between_members_as_percent_of_their_mean_size": 15.1}, "ωB97M(2) against ωB97M-V": {"on_each_member's_sign": {"agree": 3, "disagree": 0}, "on_each_pair's_order": {"agree": 3, "disagree": 0}, "mean_difference": 2.63, "mean_absolute_difference_as_percent_of_the_mean_size": 9.8, "mean_absolute_difference_in_changes_between_members_as_percent_of_their_mean_size": 2.5}, "CCSD(T) against ωB97M-V": {"on_each_member's_sign": {"agree": 3, "disagree": 0}, "on_each_pair's_order": {"agree": 3, "disagree": 0}, "mean_difference": 2.17, "mean_absolute_difference_as_percent_of_the_mean_size": 8.0, "mean_absolute_difference_in_changes_between_members_as_percent_of_their_mean_size": 2.2}}}]}